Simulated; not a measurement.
{"fragment": "EtCpH", "formula": "C7H10", "covered_by": "(EtCp)*, 3 in the cell, or 1.9 a nm²", "abbreviations": {"EtCpH": "1-ethylcyclopentadiene, C7H10", "EtCp": "ethylcyclopentadienyl, C7H9"}, "face": "NiSi(111)", "about": "Part of a network of reactions for the thermal atomic layer deposition of NiSi on itself. The slab was cut from the crystal at rev-vdW-DF2's lattice (a = 5.156, b = 3.364, c = 5.600 Å), and is 8.2 Å thick, with its lowest 57% of atoms held and Ni and Si outermost. In rev-vdW-DF2 it had the lowest surface energy, by only 1 to 3%, of 39 endings of 9 low-index faces that aren't polar, each in its smallest cell, at chemical potentials midway between those of the film's equilibria with its two neighbouring solids. In rev-vdW-DF2's tests of this slab with Cl, CO and an adatom, a finer k-mesh than the energies' moved an energy of adsorption by up to 0.01 eV (0.8%), a wider cell (where the site was the same) by 0.009 eV (0.7%), and more held layers by 0.03 eV (2.3%), where the percentages are of those energies' mean size.", "method": "Plane-wave PAW DFT in our DFT code. rev-vdW-DF2 made the structures and vibrations, from starts that learned potentials proposed, and r²SCAN+rVV10, optB88-vdW and RPBE are single points on those structures. optB88-vdW is close kin to rev-vdW-DF2, so their agreement shows little. RPBE has no dispersion, so it binds large fragments too weakly, to the slab and to each other. A star marks what is adsorbed. Energies are electronic, with no zero-point energy unless they say so. PET-MAD ran with D3 dispersion. The slab is Ni56Si64, with its lowest 68 atoms held, in a cell of 1.54 nm² by 27.5 Å, with a dipole correction. Its k-mesh is 2×2 shifted for structures and 3×3 shifted for energies, which are extrapolated from a Gaussian smearing of 0.2 eV. Each energy had a search for lower electronic states. rev-vdW-DF2's also tested for a magnet, and the other methods have spin only where it found one. In a bond or a structure the slab's atoms are marked (s) and the layer's (l), and z is from the slab's highest atom under the layer alone. Atoms count as bonded within 1.22 times the sum of their covalent radii plus 0.1 Å, and hollows of different stacking aren't told apart. Wavenumbers are with the slab held still, so by the reduced mass the stretch of a bond to one of its atoms is too low, by up to about half where that atom is much the lighter. The layer is held still too, so the stretch of a heavy atom's bond to one of its light atoms can be several times too low. The layer's copies are spectators, and whatever the equation names is added to them. Every structure has that same count, which stay whole on the slab but are arranged anew, and its energy is taken against the layer alone, as its own search arranged it, which needn't be the lowest way. What is added can squeeze the spectators into the rest of a small cell, which can cost more than on a wide face at this coverage. Only a metal atom that is added, bare or in a complex, may bond to spectators, and not if one of its ligands is their like. Any other bond to one counts as another species, and so as another step. Whether such a layer would form, or last at a process's temperature, isn't tested here.", "the_layer_alone_in_rev-vdW-DF2": {"copies_by_their_bonds": {"C to 1 Si (×3)": 3}}, "known_errors": ["Against 9 binding energies of H, O and small molecules on Ru, Rh and Ir, derived from measurements, the mean absolute error was 0.33 eV (29% of the mean size) in rev-vdW-DF2, 0.49 (43%) in r²SCAN+rVV10, 0.33 (29%) in optB88-vdW and 0.29 (25%) in RPBE. In rev-vdW-DF2, all of them were too strong. RPBE's error is mostly that of NH₃ and two alkanes, which it binds too weakly or not at all. In rev-vdW-DF2, 7 differences between them of over 0.2 eV (0.61 on average) were 25% off, and 100% had the right sign. So rev-vdW-DF2 missed our pass mark (0.2 eV and 25%, with differences under 50% off and 85% right in sign). Trends between faces are barely tested. No measured case had a halogen, a precursor or a large ligand, or was on Mo or a compound.", "That check is of clean faces. Among spectators only two values were checked, water's binding among O on Ru and CO's barrier to burning among O on Rh (with 0.44 of a layer, against the measured 0.5), and the mean absolute error was 0.18 eV (20% of the mean size) in rev-vdW-DF2, 0.33 (37%) in r²SCAN+rVV10, 0.18 (21%) in optB88-vdW and 0.27 (30%) in RPBE. These are too few for a pass.", "A lower arrangement may exist. A fragment that is no step's reactant has seldom had such a start.", "Of 161 random states and tops on covered faces, a search twice as long from another seed found one lower by over 0.1 eV for 29 (18%), by 1.12 eV at most, and only a higher one for 25. It found one for 1 of the 2 that had none.", "In 14 random cases with no spin in the narrower cells, VASP's r²SCAN+rVV10 gave the saddles' heights over their two ends within 0.008 eV of this program's on average (1.0% of their mean size), and 0.04 eV at worst."], "search": "The learned potential PET-MAD relaxed 64 starts, and then 32 changes to the lowest. Another learned potential relaxed the lowest again. DFT relaxed 3 of the proposed structures.", "reaction": "EtCpH(g) → EtCpH*", "its_energy_eV": {"covered": {"rev-vdW-DF2": -1.78, "r²SCAN+rVV10": -2.09, "optB88-vdW": -1.83, "RPBE": 0.11, "range": "2.20 eV, 151% of their mean size (0.31 eV without RPBE)", "signs": "differ, but only by RPBE's"}, "clean": {"rev-vdW-DF2": -2.06, "r²SCAN+rVV10": -2.35, "optB88-vdW": -2.02, "RPBE": -0.58}}, "rise_from_the_clean_face_eV": {"rev-vdW-DF2": 0.29, "r²SCAN+rVV10": 0.26, "optB88-vdW": 0.19, "RPBE": 0.69, "range": "0.50 eV, 140% of their mean size (0.10 eV without RPBE)", "signs": "agree"}, "in_rev-vdW-DF2": {"bonded": "C to 1 Si (×3); C to 1 Ni and 1 Si", "bonded_on_the_clean_face": "C to 1 Si (×2); C to 1 Ni (×2)", "bonds_to_the_slab_Å": {"C8–Si(s)": [1.95], "C9–Ni(s)": [2.1], "C9–Si(s)": [2.36], "C11–Si(s)": [1.9], "C13–Si(s)": [1.95]}, "own_bonds_Å": {"C1–C5": 1.51, "C5–C8": 1.53, "C8–C9": 1.53, "C9–C11": 1.53, "C11–C13": 1.54, "C8–C15": 1.54, "C13–C15": 1.54}, "bader_charge_e": -1.94, "bader_charges_e": {"C1": 0.01, "C5": 0.06, "C8": -0.55, "C9": -0.2, "C11": -0.63, "C13": -0.57, "C15": 0.03}, "work_function_eV": {"the_layer_alone": 3.83, "with_it": 3.78}, "to_the_nearest_spectators_Å": ["H10–H(l) 2.26", "C1–H(l) 2.36", "H12–H(l) 2.36"], "structure_Å": "C1 0.00 0.00 3.20; H2 0.60 -0.57 3.93; H3 0.60 0.14 2.29; H4 -0.20 0.99 3.64; C5 -1.29 -0.72 2.85; H6 -1.05 -1.71 2.41; H7 -1.87 -0.92 3.77; C8 -2.21 0.03 1.89; C9 -3.41 -0.87 1.57; H10 -3.51 -1.75 2.21; C11 -4.66 0.02 1.52; H12 -5.46 -0.27 2.23; C13 -4.16 1.47 1.67; H14 -4.88 2.10 2.22; C15 -2.81 1.35 2.40; H16 -2.15 2.22 2.23; H17 -2.98 1.28 3.49; Si(s) -1.53 0.23 0.07; Si(s) -4.88 -0.61 -0.25; Ni(s) -2.89 -1.63 -0.31; Si(s) -4.17 2.19 -0.14; H(l) -2.87 -3.92 2.25; H(l) 1.86 1.45 3.10; H(l) -7.48 -1.49 2.23"}, "notes": ["Some of the clean face's values are from a cell of another width."], "run_times": ["a search for a fragment's layers with the learned potential PET-MAD (200 atoms): 2,948 s on 16 vCPUs (AMD EPYC).", "anneals by molecular dynamics, and relaxations with a learned potential, and not DFT (168 atoms): 89 s on one shared H100.", "relaxations with a learned potential, and not DFT, 2 runs (168 to 185 atoms): 2 to 3 s each on one shared H100.", "rev-vdW-DF2 relaxation of a slab in our DFT code, 7 runs (168 to 185 atoms): 202 to 651 s each on 16 vCPUs (AMD EPYC).", "rev-vdW-DF2 single point on a slab in our DFT code, with a search for lower electronic states, 3 runs (168 to 185 atoms): 46 to 949 s each on 16 vCPUs (AMD EPYC, Intel Xeon).", "a search for a fragment's poses with the learned potential PET-MAD (137 atoms): 907 s on 16 vCPUs (AMD EPYC).", "a search for a fragment's poses among spectators with the learned potential PET-MAD (185 atoms): 1,126 s on 16 vCPUs (AMD EPYC).", "r²SCAN+rVV10 single point on a slab in our DFT code, with a search for lower electronic states, 2 runs (168 to 185 atoms): 475 to 708 s each on 16 vCPUs (AMD EPYC, Intel Xeon).", "optB88-vdW single point on a slab in our DFT code, with a search for lower electronic states, 2 runs (168 to 185 atoms): 131 to 232 s each on 16 vCPUs (AMD EPYC, Intel Xeon).", "RPBE single point on a slab in our DFT code, with a search for lower electronic states, 2 runs (168 to 185 atoms): 107 to 120 s each on 16 vCPUs (AMD EPYC).", "rev-vdW-DF2 force constants of an adsorbate by finite differences in our DFT code, 3 runs (185 atoms): 1,369 to 3,644 s each on 16 vCPUs (AMD EPYC, Intel Xeon)."]}